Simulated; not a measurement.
{"formula": "ZnSc6Se3S2", "space_group": "C2/m", "property": "orbital make-up of the electronic states", "method": {"name": "r²SCAN, with Löwdin's projections of the states", "program": "our DFT code", "known_error": "In our tests on 61 crystals, our DFT code and VASP agreed within 0.05 eV on a centre and 1 point on a share nine times in ten, but another choice of orbitals often changes a share by 10 to 60% of itself, and typically moves a centre by 0.1 eV, or by 0.3 for an early metal's d and 0.7 for a metal's p."}, "notes": ["Our DFT code projects the states on free atoms' orbitals, made orthogonal by Löwdin's method, and our own script averages over energy, so counts and shares are approximate.", "A shell's centre is the mean energy of the middle 80% of its filled states, over all its element's atoms, and its marks are the means around their 10% and 90% points. Its count includes its share of the bonds, so a formally empty shell has one too.", "In our tests against measurement (in arXiv:1505.05245 and arXiv:2007.11150), r²SCAN put the d states of Zn and Cd 1.6 to 3.2 eV too high.", "Energies are from the Fermi level, and states are counted down to −17 eV. A shell may have gaps between its marks, so its centre is a mean and needn't be a level. Weight in a distant band can pull a mark far out, and the centre too.", "Densities of states are of both spins, and are converged to about 5%, except beside narrow peaks and in dips. Those at the Fermi level are averaged over about 0.1 eV, so beside a steep edge they take in its tail.", "The rest of the states lies in shells that aren't named, such as most elements' outer s, or in no orbital, as between the atoms. Most metals' empty p shells aren't projected on, so their neighbours' counts and shares take in part of that weight.", "The d shell of Sc is wide enough to take in part of the neighbours' states, so its weight in the filled states and at the Fermi level can be too high.", "These states are calculated without spin–orbit coupling, which would split Se 4p."], "structure": {"cell": {"a": 6.571, "b": 11.369, "c": 6.63, "beta": 109.25}, "sites": [["Zn", "2a", 0, 0, 0], ["Sc", "4i", 0.2546, 0, 0.7681], ["Sc", "8j", 0.2435, 0.166, 0.2333], ["Se", "2d", 0, 0.5, 0.5], ["Se", "4h", 0, 0.1677, 0.5], ["S", "4g", 0, 0.3338, 0]], "relaxed_in": "r²SCAN", "starting_structure": "a calculated one from the Alexandria database"}, "values": {"filled_shells": {"Zn 3d": {"electrons_per_atom": 9.9, "centre_eV": -7.45, "lower_mark_eV": -7.5, "upper_mark_eV": -7.4}, "Sc 3d": {"electrons_per_atom": 2.0, "centre_eV": -2.87, "lower_mark_eV": null, "upper_mark_eV": -0.4}, "Se 4p": {"electrons_per_atom": 4.8, "centre_eV": -4.89, "lower_mark_eV": -6.4, "upper_mark_eV": -3.8}, "S 3p": {"electrons_per_atom": 4.8, "centre_eV": -5.45, "lower_mark_eV": -6.6, "upper_mark_eV": -4.3}}, "states_at_the_fermi_level_per_eV_per_atom": 0.37, "mean_states_per_eV_per_atom_in_ranges_from_the_fermi_level": {"−1.5 to 0 eV": 0.44, "−0.3 to 0 eV": 0.32, "0 to 0.3 eV": 0.47, "0 to 1.5 eV": 0.81}, "shares_at_the_fermi_level_percent": {"Sc 3d": 82, "Se 4p": 5, "S 3p": 2, "the rest": 11}, "states_at_the_fermi_level_per_eV_per_atom_of_its_element": {"Zn 3d": 0.02, "Sc 3d": 0.61, "Se 4p": 0.07, "S 3p": 0.037}}, "ground_state": {"method": "r²SCAN", "program": "our DFT code", "energy_above_hull_meV_per_atom": 45, "magnetic_order": "none"}, "notes_on_the_results": {"notes": ["Part of Sc 3d lies far down, among the s bands, which pull its lower mark down to −8.2 eV, so that isn't given as a value.", "Within 1.5 eV of the Fermi level the density of states, per eV and atom and averaged over about 0.1 eV, is highest (1.53) at the upper end of that range. Unaveraged, it is under 0.002, as in a gap or a very light band, from about −3.33 to −1.48 eV."]}, "run_times": {"this_property": ["Our DFT code, r²SCAN single point with density of states (12 atoms, 294 k-points, 1,584-point k-mesh for the density of states): 63 s on 16 vCPUs (AMD EPYC)."]}}